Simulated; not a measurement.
{"material": "amorphous La₀.₈Si₀.₂O₀.₉₇N₀.₄₂ on 4H-SiC", "family": "amorphous insulators on GaN and silicon carbide", "design": {"channel": "4H-SiC", "host": "La", "guest": "Si", "share": 0.2, "nitrogen": 0.3}, "what": "one periodic stack of amorphous La₀.₈Si₀.₂O₀.₉₇N₀.₄₂ and 4H-SiC(0001), with two interfaces", "formula": "La32C120H24N20O46Si128", "method": "Quenched from the melt with the learned potential PET-MAD, and partly relaxed in r²SCAN with the channel's inner planes held. The barriers use this stack's line-up, HSE06 edges for the channel, and dielectric-dependent PBE0 edges for the vibrating glass. The channel is two mirrored halves, whose backs are capped with hydrogen and face each other across a gap.", "check_against_measurements": {"summary": "Barriers for holes were compared with 18 photoemission values from three groups, mostly of simple oxides on GaN. A change of insulator within one group's values was 0.63 eV off, against 1.03 eV for predicting no change, but among the metal oxides alone it was hardly better than predicting no change. Barriers for electrons failed the same check (1.6 eV off, no better than no change), and oxynitrides, the interface's own dipole and the other properties are unchecked.", "properties": {"barrier for holes": {"bar": "missed, with an error in a change of 0.63 eV, where 0.5 was allowed and predicting no change gives 1.03", "least_change_taken_as_resolved": "0.65 eV"}}, "failed": {"barrier for electrons": "an error in a change of 1.63 eV, against a bar of 0.50 and 1.60 for predicting no change"}}, "known_limit": "Against 12 measured cases on GaN and SiC, ten of this method's conduction edges were within about 0.8 eV, as often high as low. MgO's was about 3 eV too low, and that of an oxide of Al and Ti 1.5 eV too high. So a change in the barrier for electrons between insulators was no better than predicting none.", "caveats": ["By our own rule, a cell is partly crystallised if its cations' strongest Bragg peak is over half a perfect crystal's. Glassy ones have 0.15 to 0.4 of it, and some lie between.", "The hybrid's gaps of these glasses can miss those of real films by about 2 eV either way. Silica's is 9.9 eV against a measured 8.9 (Afanas'ev and Stesmans, 2000), and MgO's barriers on GaN are 2.3 eV for holes and 0.1 for electrons, against a measured 1.2 and 2.8 (Supardan and colleagues, 2019)."], "quench_ps": 13.8, "partly_crystallised": false, "strongest_bragg_peak_of_the_cations": 0.327, "barriers_ev": {"electrons": 0.554, "holes": 0.03}, "r2scan_gap_at_one_k_point_ev": 0.728, "largest_force_left_ev_angstrom": 0.101, "structure_from_learned_potential": {"lattice_angstrom": [[9.228, 5.328, 0.0], [-9.228, 5.328, 0.0], [0.0, 0.0, 47.087]], "sites_fractional": [["Si", 0.9977, 0.5001, 0.5832], ["Si", 0.1679, 0.8322, 0.5842], ["Si", 0.0005, 0.9993, 0.5833], ["Si", 0.1673, 0.3377, 0.5827], ["Si", 0.3372, 0.6702, 0.5824], ["Si", 0.3362, 0.1692, 0.5864], ["Si", 0.5006, 0.5027, 0.5795], ["Si", 0.6694, 0.8377, 0.582], ["Si", 0.5015, 0.0014, 0.5816], ["Si", 0.6681, 0.3379, 0.5826], ["Si", 0.8344, 0.6683, 0.581], ["Si", 0.8367, 0.1688, 0.5766], ["C", 0.1673, 0.666, 0.5697], ["C", 0.3333, 0.0015, 0.5699], ["C", 0.1677, 0.1683, 0.5706], ["C", 0.3331, 0.5018, 0.568], ["C", 0.5026, 0.8362, 0.5681], ["C", 0.4999, 0.3338, 0.5693], ["C", 0.6692, 0.6704, 0.5679], ["C", 0.836, 1.0, 0.5682], ["C", 0.6677, 0.1702, 0.5683], ["C", 0.8341, 0.5018, 0.568], ["C", 0.0022, 0.8346, 0.5694], ["C", 0.0026, 0.3379, 0.5681], ["Si", 0.1667, 0.6667, 0.5292], ["Si", 0.3327, 0.0003, 0.5295], ["Si", 0.1674, 0.1668, 0.5297], ["Si", 0.3328, 0.5001, 0.5283], ["Si", 0.4999, 0.8335, 0.5284], ["Si", 0.4994, 0.3326, 0.5289], ["Si", 0.6672, 0.6674, 0.5281], ["Si", 0.8338, 0.9996, 0.5281], ["Si", 0.6667, 0.1674, 0.5281], ["Si", 0.8335, 0.5004, 0.5284], ["Si", 0.0009, 0.8338, 0.529], ["Si", 0.0008, 0.3346, 0.5281], ["C", 0.1667, 0.5, 0.5153], ["C", 0.3333, 0.8333, 0.5153], ["C", 0.1667, 1.0, 0.5153], ["C", 0.3333, 0.3333, 0.5153], ["C", 0.5, 0.6667, 0.5153], ["C", 0.5, 0.1667, 0.5153], ["C", 0.6667, 0.5, 0.5153], ["C", 0.8333, 0.8333, 0.5153], ["C", 0.6667, 1.0, 0.5153], ["C", 0.8333, 0.3333, 0.5153], ["C", 0.0, 0.6667, 0.5153], ["C", 0.0, 0.1667, 0.5153], ["Si", 0.1667, 0.5, 0.475], ["Si", 0.3333, 0.8333, 0.475], ["Si", 0.1667, 1.0, 0.475], ["Si", 0.3333, 0.3333, 0.475], ["Si", 0.5, 0.6667, 0.475], ["Si", 0.5, 0.1667, 0.475], ["Si", 0.6667, 0.5, 0.475], ["Si", 0.8333, 0.8333, 0.475], ["Si", 0.6667, 1.0, 0.475], ["Si", 0.8333, 0.3333, 0.475], ["Si", 0.0, 0.6667, 0.475], ["Si", 0.0, 0.1667, 0.475], ["C", 0.1667, 0.6667, 0.4617], ["C", 0.3333, 0.0, 0.4617], ["C", 0.1667, 0.1667, 0.4617], ["C", 0.3333, 0.5, 0.4617], ["C", 0.5, 0.8333, 0.4617], ["C", 0.5, 0.3333, 0.4617], ["C", 0.6667, 0.6667, 0.4617], ["C", 0.8333, 0.0, 0.4617], ["C", 0.6667, 0.1667, 0.4617], ["C", 0.8333, 0.5, 0.4617], ["C", 0.0, 0.8333, 0.4617], ["C", 0.0, 0.3333, 0.4617], ["Si", 0.1667, 0.6667, 0.4216], ["Si", 0.3333, 0.0, 0.4216], ["Si", 0.1667, 0.1667, 0.4216], ["Si", 0.3333, 0.5, 0.4216], ["Si", 0.5, 0.8333, 0.4216], ["Si", 0.5, 0.3333, 0.4216], ["Si", 0.6667, 0.6667, 0.4216], ["Si", 0.8333, 0.0, 0.4216], ["Si", 0.6667, 0.1667, 0.4216], ["Si", 0.8333, 0.5, 0.4216], ["Si", 0.0, 0.8333, 0.4216], ["Si", 0.0, 0.3333, 0.4216], ["C", 1.0, 0.5, 0.4083], ["C", 0.1667, 0.8333, 0.4083], ["C", 0.0, 0.0, 0.4083], ["C", 0.1667, 0.3333, 0.4083], ["C", 0.3333, 0.6667, 0.4083], ["C", 0.3333, 0.1667, 0.4083], ["C", 0.5, 0.5, 0.4083], ["C", 0.6667, 0.8333, 0.4083], ["C", 0.5, 1.0, 0.4083], ["C", 0.6667, 0.3333, 0.4083], ["C", 0.8333, 0.6667, 0.4083], ["C", 0.8333, 0.1667, 0.4083], ["Si", 1.0, 0.5, 0.3681], ["Si", 0.1667, 0.8333, 0.3681], ["Si", 0.0, 0.0, 0.3681], ["Si", 0.1667, 0.3333, 0.3681], ["Si", 0.3333, 0.6667, 0.3681], ["Si", 0.3333, 0.1667, 0.3681], ["Si", 0.5, 0.5, 0.3681], ["Si", 0.6667, 0.8333, 0.3681], ["Si", 0.5, 1.0, 0.3681], ["Si", 0.6667, 0.3333, 0.3681], ["Si", 0.8333, 0.6667, 0.3681], ["Si", 0.8333, 0.1667, 0.3681], ["C", 0.1667, 0.6667, 0.3547], ["C", 0.3333, 0.0, 0.3547], ["C", 0.1667, 0.1667, 0.3547], ["C", 0.3333, 0.5, 0.3547], ["C", 0.5, 0.8333, 0.3547], ["C", 0.5, 0.3333, 0.3547], ["C", 0.6667, 0.6667, 0.3547], ["C", 0.8333, 0.0, 0.3547], ["C", 0.6667, 0.1667, 0.3547], ["C", 0.8333, 0.5, 0.3547], ["C", 0.0, 0.8333, 0.3547], ["C", 0.0, 0.3333, 0.3547], ["H", 0.1667, 0.6667, 0.332], ["H", 0.3333, 0.0, 0.332], ["H", 0.1667, 0.1667, 0.332], ["H", 0.3333, 0.5, 0.332], ["H", 0.5, 0.8333, 0.332], ["H", 0.5, 0.3333, 0.332], ["H", 0.6667, 0.6667, 0.332], ["H", 0.8333, 0.0, 0.332], ["H", 0.6667, 0.1667, 0.332], ["H", 0.8333, 0.5, 0.332], ["H", 0.0, 0.8333, 0.332], ["H", 0.0, 0.3333, 0.332], ["Si", 0.0015, 0.502, 0.0015], ["Si", 0.1685, 0.8336, 0.999], ["Si", 0.997, 0.9995, 0.9996], ["Si", 0.168, 0.3319, 0.0005], ["Si", 0.3316, 0.6613, 0.9993], ["Si", 0.3297, 0.1652, 0.0014], ["Si", 0.4967, 0.4968, 0.0003], ["Si", 0.6639, 0.8293, 0.9995], ["Si", 0.5014, 0.0004, 0.998], ["Si", 0.6654, 0.3351, 0.9976], ["Si", 0.836, 0.6692, 0.9997], ["Si", 0.8369, 0.1757, 0.0001], ["C", 0.1681, 0.6684, 0.0134], ["C", 0.3346, 0.9998, 0.0128], ["C", 0.1639, 0.165, 0.0145], ["C", 0.3318, 0.4976, 0.014], ["C", 0.4982, 0.8321, 0.0125], ["C", 0.4991, 0.3311, 0.0132], ["C", 0.6668, 0.6649, 0.0133], ["C", 0.8306, 0.0014, 0.0126], ["C", 0.6663, 0.169, 0.0124], ["C", 0.8318, 0.4997, 0.0128], ["C", 0.0017, 0.8346, 0.0131], ["C", 0.0042, 0.3364, 0.0139], ["Si", 0.1667, 0.6669, 0.0534], ["Si", 0.3337, 0.9997, 0.0531], ["Si", 0.166, 0.1664, 0.0539], ["Si", 0.333, 0.4996, 0.0536], ["Si", 0.4997, 0.8334, 0.0529], ["Si", 0.5003, 0.3329, 0.0533], ["Si", 0.6668, 0.6665, 0.0533], ["Si", 0.8326, 0.0002, 0.053], ["Si", 0.6661, 0.1669, 0.0528], ["Si", 0.8331, 0.4997, 0.0532], ["Si", 0.0005, 0.8337, 0.0532], ["Si", 0.001, 0.3342, 0.0538], ["C", 0.1667, 0.5, 0.0667], ["C", 0.3333, 0.8333, 0.0667], ["C", 0.1667, 1.0, 0.0667], ["C", 0.3333, 0.3333, 0.0667], ["C", 0.5, 0.6667, 0.0667], ["C", 0.5, 0.1667, 0.0667], ["C", 0.6667, 0.5, 0.0667], ["C", 0.8333, 0.8333, 0.0667], ["C", 0.6667, 1.0, 0.0667], ["C", 0.8333, 0.3333, 0.0667], ["C", 0.0, 0.6667, 0.0667], ["C", 0.0, 0.1667, 0.0667], ["Si", 0.1667, 0.5, 0.1069], ["Si", 0.3333, 0.8333, 0.1069], ["Si", 0.1667, 1.0, 0.1069], ["Si", 0.3333, 0.3333, 0.1069], ["Si", 0.5, 0.6667, 0.1069], ["Si", 0.5, 0.1667, 0.1069], ["Si", 0.6667, 0.5, 0.1069], ["Si", 0.8333, 0.8333, 0.1069], ["Si", 0.6667, 1.0, 0.1069], ["Si", 0.8333, 0.3333, 0.1069], ["Si", 0.0, 0.6667, 0.1069], ["Si", 0.0, 0.1667, 0.1069], ["C", 0.1667, 0.6667, 0.1203], ["C", 0.3333, 0.0, 0.1203], ["C", 0.1667, 0.1667, 0.1203], ["C", 0.3333, 0.5, 0.1203], ["C", 0.5, 0.8333, 0.1203], ["C", 0.5, 0.3333, 0.1203], ["C", 0.6667, 0.6667, 0.1203], ["C", 0.8333, 0.0, 0.1203], ["C", 0.6667, 0.1667, 0.1203], ["C", 0.8333, 0.5, 0.1203], ["C", 0.0, 0.8333, 0.1203], ["C", 0.0, 0.3333, 0.1203], ["Si", 0.1667, 0.6667, 0.1604], ["Si", 0.3333, 0.0, 0.1604], ["Si", 0.1667, 0.1667, 0.1604], ["Si", 0.3333, 0.5, 0.1604], ["Si", 0.5, 0.8333, 0.1604], ["Si", 0.5, 0.3333, 0.1604], ["Si", 0.6667, 0.6667, 0.1604], ["Si", 0.8333, 0.0, 0.1604], ["Si", 0.6667, 0.1667, 0.1604], ["Si", 0.8333, 0.5, 0.1604], ["Si", 0.0, 0.8333, 0.1604], ["Si", 0.0, 0.3333, 0.1604], ["C", 1.0, 0.5, 0.1737], ["C", 0.1667, 0.8333, 0.1737], ["C", 0.0, 0.0, 0.1737], ["C", 0.1667, 0.3333, 0.1737], ["C", 0.3333, 0.6667, 0.1737], ["C", 0.3333, 0.1667, 0.1737], ["C", 0.5, 0.5, 0.1737], ["C", 0.6667, 0.8333, 0.1737], ["C", 0.5, 1.0, 0.1737], ["C", 0.6667, 0.3333, 0.1737], ["C", 0.8333, 0.6667, 0.1737], ["C", 0.8333, 0.1667, 0.1737], ["Si", 1.0, 0.5, 0.2139], ["Si", 0.1667, 0.8333, 0.2139], ["Si", 0.0, 0.0, 0.2139], ["Si", 0.1667, 0.3333, 0.2139], ["Si", 0.3333, 0.6667, 0.2139], ["Si", 0.3333, 0.1667, 0.2139], ["Si", 0.5, 0.5, 0.2139], ["Si", 0.6667, 0.8333, 0.2139], ["Si", 0.5, 1.0, 0.2139], ["Si", 0.6667, 0.3333, 0.2139], ["Si", 0.8333, 0.6667, 0.2139], ["Si", 0.8333, 0.1667, 0.2139], ["C", 0.1667, 0.6667, 0.2273], ["C", 0.3333, 0.0, 0.2273], ["C", 0.1667, 0.1667, 0.2273], ["C", 0.3333, 0.5, 0.2273], ["C", 0.5, 0.8333, 0.2273], ["C", 0.5, 0.3333, 0.2273], ["C", 0.6667, 0.6667, 0.2273], ["C", 0.8333, 0.0, 0.2273], ["C", 0.6667, 0.1667, 0.2273], ["C", 0.8333, 0.5, 0.2273], ["C", 0.0, 0.8333, 0.2273], ["C", 0.0, 0.3333, 0.2273], ["H", 0.1667, 0.6667, 0.25], ["H", 0.3333, 0.0, 0.25], ["H", 0.1667, 0.1667, 0.25], ["H", 0.3333, 0.5, 0.25], ["H", 0.5, 0.8333, 0.25], ["H", 0.5, 0.3333, 0.25], ["H", 0.6667, 0.6667, 0.25], ["H", 0.8333, 0.0, 0.25], ["H", 0.6667, 0.1667, 0.25], ["H", 0.8333, 0.5, 0.25], ["H", 0.0, 0.8333, 0.25], ["H", 0.0, 0.3333, 0.25], ["N", 0.7385, 0.3088, 0.7698], ["N", 0.9335, 0.1418, 0.7455], ["La", 0.8166, 0.1198, 0.791], ["La", 0.5744, 0.944, 0.7111], ["O", 0.9008, 0.1041, 0.8379], ["La", 0.9651, 0.552, 0.7861], ["O", 0.3064, 0.1615, 0.9663], ["O", 0.4434, 0.171, 0.7749], ["N", 0.9221, 0.6576, 0.7437], ["N", 0.1723, 0.1567, 0.9161], ["O", 0.8584, 0.5977, 0.9091], ["Si", 0.4081, 0.8205, 0.7733], ["O", 0.8992, 0.1016, 0.6675], ["N", 0.9761, 0.4909, 0.6199], ["La", 0.8118, 0.8364, 0.6569], ["O", 0.1667, 0.3098, 0.9652], ["O", 0.5207, 0.0141, 0.6158], ["N", 0.6832, 0.3527, 0.619], ["O", 0.2337, 0.4, 0.6757], ["N", 0.5567, 0.9896, 0.7662], ["La", 0.3371, 0.1852, 0.7261], ["La", 0.6426, 0.6067, 0.9331], ["O", 0.8086, 0.5702, 0.8164], ["La", 0.7612, 0.4458, 0.7174], ["La", 0.0228, 0.289, 0.7067], ["O", 0.5393, 0.758, 0.9058], ["N", 0.1347, 0.0712, 0.7634], ["O", 0.561, 0.1656, 0.7254], ["La", 0.2101, 0.4232, 0.9135], ["N", 0.1051, 0.315, 0.792], ["La", 0.7706, 0.0196, 0.936], ["N", 0.9729, 0.2886, 0.8912], ["O", 0.5045, 0.5255, 0.6143], ["O", 0.8549, 0.2079, 0.9661], ["O", 0.8324, 0.6547, 0.6165], ["La", 0.6119, 0.3247, 0.8126], ["La", 0.0366, 0.0619, 0.8706], ["O", 0.5407, 0.6433, 0.6608], ["O", 0.3333, 0.7835, 0.6865], ["Si", 0.3787, 0.0655, 0.8609], ["La", 0.3479, 0.8012, 0.9309], ["O", 0.137, 0.5979, 0.9158], ["La", 0.7223, 0.7437, 0.8189], ["La", 0.4299, 0.5587, 0.7072], ["O", 0.6641, 0.648, 0.8688], ["N", 0.5274, 0.4124, 0.7042], ["La", 0.354, 0.7489, 0.8512], ["Si", 0.1047, 0.2173, 0.7616], ["La", 0.0584, 0.3723, 0.8422], ["Si", 0.6703, 0.7946, 0.8827], ["Si", 0.8341, 0.5093, 0.6304], ["Si", 0.1584, 0.1585, 0.9511], ["La", 0.527, 0.3863, 0.6527], ["La", 0.4738, 0.192, 0.9262], ["La", 0.1486, 0.1738, 0.6484], ["O", 0.5158, 0.4892, 0.8117], ["La", 0.4464, 0.4116, 0.862], ["N", 0.8329, 0.8896, 0.8995], ["La", 0.1566, 0.7347, 0.7237], ["O", 0.3213, 0.6433, 0.9654], ["O", 0.2131, 0.0431, 0.6848], ["O", 0.8052, 0.3042, 0.8303], ["O", 0.1749, 0.8315, 0.9643], ["O", 0.1562, 0.3493, 0.6169], ["O", 0.7141, 0.8326, 0.7039], ["N", 0.2402, 0.3499, 0.7386], ["N", 0.3431, 0.1779, 0.6226], ["O", 0.5011, 0.0016, 0.9633], ["O", 0.0224, 0.5033, 0.7036], ["La", 0.7459, 0.1576, 0.6384], ["O", 0.8463, 0.6765, 0.9651], ["O", 0.4111, 0.7143, 0.7462], ["O", 0.9822, 0.8538, 0.8385], ["N", 0.329, 0.9514, 0.8892], ["O", 0.2771, 0.1325, 0.848], ["O", 0.7997, 0.5211, 0.6639], ["O", 0.4845, 0.4862, 0.9665], ["O", 0.6294, 0.8652, 0.8553], ["O", 0.5856, 0.0864, 0.6722], ["O", 0.7729, 0.8767, 0.7806], ["Si", 0.511, 0.676, 0.6284], ["O", 0.4033, 0.9892, 0.8323], ["La", 0.2089, 0.9783, 0.8006], ["La", 0.7268, 0.139, 0.8681], ["N", 0.3594, 0.6748, 0.6186], ["O", 0.6656, 0.3455, 0.9629], ["O", 0.5369, 0.2194, 0.8649], ["N", 0.2906, 0.4994, 0.8639], ["La", 0.1738, 0.5581, 0.6514], ["La", 0.3448, 0.5005, 0.7832], ["La", 0.892, 0.8864, 0.742], ["O", 0.6623, 0.8202, 0.965], ["O", 0.6836, 0.1808, 0.9145], ["O", 0.9834, 0.9876, 0.6179], ["N", 0.2355, 0.7958, 0.7723], ["La", 0.0169, 0.8355, 0.931], ["O", 0.1013, 0.6185, 0.834], ["Si", 0.5779, 0.1575, 0.7599], ["O", 0.1688, 0.8239, 0.6185], ["La", 0.343, 0.9658, 0.6512], ["La", 0.9328, 0.6472, 0.8608], ["La", 0.8882, 0.4131, 0.9311], ["N", 0.6662, 0.8297, 0.6187], ["N", 0.0044, 0.0108, 0.9633], ["O", 0.4831, 0.4004, 0.9091], ["O", 0.4295, 0.7407, 0.802]]}, "structure_after_r2scan": {"lattice_angstrom": [[9.228, 5.328, 0.0], [-9.228, 5.328, 0.0], [0.0, 0.0, 47.087]], "sites_fractional": [["Si", 0.9974, 0.5012, 0.5835], ["Si", 0.1674, 0.832, 0.5843], ["Si", 0.0004, 0.9981, 0.5833], ["Si", 0.1669, 0.3356, 0.5828], ["Si", 0.3353, 0.6684, 0.5826], ["Si", 0.3362, 0.1684, 0.5862], ["Si", 0.4999, 0.5019, 0.5795], ["Si", 0.6664, 0.8348, 0.5822], ["Si", 0.4991, 0.9979, 0.5814], ["Si", 0.6677, 0.3381, 0.5829], ["Si", 0.8337, 0.6674, 0.581], ["Si", 0.836, 0.169, 0.5721], ["C", 0.1664, 0.6655, 0.5698], ["C", 0.3332, 0.0008, 0.5698], ["C", 0.167, 0.167, 0.5705], ["C", 0.3318, 0.5, 0.568], ["C", 0.501, 0.8343, 0.5679], ["C", 0.5, 0.3336, 0.5693], ["C", 0.6688, 0.6697, 0.5679], ["C", 0.8344, 0.0, 0.5686], ["C", 0.667, 0.169, 0.5686], ["C", 0.8337, 0.5012, 0.568], ["C", 0.0014, 0.8339, 0.5693], ["C", 0.0018, 0.3373, 0.5683], ["Si", 0.1666, 0.6668, 0.5294], ["Si", 0.3323, 0.9996, 0.5295], ["Si", 0.1678, 0.1665, 0.5298], ["Si", 0.3328, 0.4996, 0.5285], ["Si", 0.4991, 0.8325, 0.5285], ["Si", 0.4996, 0.3331, 0.5291], ["Si", 0.6669, 0.667, 0.5283], ["Si", 0.8333, 0.9988, 0.5276], ["Si", 0.6658, 0.1673, 0.5276], ["Si", 0.8334, 0.5007, 0.5285], ["Si", 0.0013, 0.8336, 0.5291], ["Si", 0.0014, 0.3353, 0.5276], ["C", 0.1667, 0.5, 0.5153], ["C", 0.3333, 0.8333, 0.5153], ["C", 0.1667, 1.0, 0.5153], ["C", 0.3333, 0.3333, 0.5153], ["C", 0.5, 0.6667, 0.5153], ["C", 0.5, 0.1667, 0.5153], ["C", 0.6667, 0.5, 0.5153], ["C", 0.8333, 0.8333, 0.5153], ["C", 0.6667, 1.0, 0.5153], ["C", 0.8333, 0.3333, 0.5153], ["C", 0.0, 0.6667, 0.5153], ["C", 0.0, 0.1667, 0.5153], ["Si", 0.1667, 0.5, 0.475], ["Si", 0.3333, 0.8333, 0.475], ["Si", 0.1667, 1.0, 0.475], ["Si", 0.3333, 0.3333, 0.475], ["Si", 0.5, 0.6667, 0.475], ["Si", 0.5, 0.1667, 0.475], ["Si", 0.6667, 0.5, 0.475], ["Si", 0.8333, 0.8333, 0.475], ["Si", 0.6667, 1.0, 0.475], ["Si", 0.8333, 0.3333, 0.475], ["Si", 0.0, 0.6667, 0.475], ["Si", 0.0, 0.1667, 0.475], ["C", 0.1667, 0.6667, 0.4617], ["C", 0.3333, 0.0, 0.4617], ["C", 0.1667, 0.1667, 0.4617], ["C", 0.3333, 0.5, 0.4617], ["C", 0.5, 0.8333, 0.4617], ["C", 0.5, 0.3333, 0.4617], ["C", 0.6667, 0.6667, 0.4617], ["C", 0.8333, 0.0, 0.4617], ["C", 0.6667, 0.1667, 0.4617], ["C", 0.8333, 0.5, 0.4617], ["C", 0.0, 0.8333, 0.4617], ["C", 0.0, 0.3333, 0.4617], ["Si", 0.1667, 0.6667, 0.4216], ["Si", 0.3333, 0.0, 0.4216], ["Si", 0.1667, 0.1667, 0.4216], ["Si", 0.3333, 0.5, 0.4216], ["Si", 0.5, 0.8333, 0.4216], ["Si", 0.5, 0.3333, 0.4216], ["Si", 0.6667, 0.6667, 0.4216], ["Si", 0.8333, 0.0, 0.4216], ["Si", 0.6667, 0.1667, 0.4216], ["Si", 0.8333, 0.5, 0.4216], ["Si", 0.0, 0.8333, 0.4216], ["Si", 0.0, 0.3333, 0.4216], ["C", 1.0, 0.5, 0.4083], ["C", 0.1667, 0.8333, 0.4083], ["C", 0.0, 0.0, 0.4083], ["C", 0.1667, 0.3333, 0.4083], ["C", 0.3333, 0.6667, 0.4083], ["C", 0.3333, 0.1667, 0.4083], ["C", 0.5, 0.5, 0.4083], ["C", 0.6667, 0.8333, 0.4083], ["C", 0.5, 1.0, 0.4083], ["C", 0.6667, 0.3333, 0.4083], ["C", 0.8333, 0.6667, 0.4083], ["C", 0.8333, 0.1667, 0.4083], ["Si", 1.0, 0.5, 0.3681], ["Si", 0.1667, 0.8333, 0.3681], ["Si", 0.0, 0.0, 0.3681], ["Si", 0.1667, 0.3333, 0.3681], ["Si", 0.3333, 0.6667, 0.3681], ["Si", 0.3333, 0.1667, 0.3681], ["Si", 0.5, 0.5, 0.3681], ["Si", 0.6667, 0.8333, 0.3681], ["Si", 0.5, 1.0, 0.3681], ["Si", 0.6667, 0.3333, 0.3681], ["Si", 0.8333, 0.6667, 0.3681], ["Si", 0.8333, 0.1667, 0.3681], ["C", 0.1667, 0.6667, 0.3547], ["C", 0.3333, 0.0, 0.3547], ["C", 0.1667, 0.1667, 0.3547], ["C", 0.3333, 0.5, 0.3547], ["C", 0.5, 0.8333, 0.3547], ["C", 0.5, 0.3333, 0.3547], ["C", 0.6667, 0.6667, 0.3547], ["C", 0.8333, 0.0, 0.3547], ["C", 0.6667, 0.1667, 0.3547], ["C", 0.8333, 0.5, 0.3547], ["C", 0.0, 0.8333, 0.3547], ["C", 0.0, 0.3333, 0.3547], ["H", 0.1667, 0.6667, 0.332], ["H", 0.3333, 0.0, 0.332], ["H", 0.1667, 0.1667, 0.332], ["H", 0.3333, 0.5, 0.332], ["H", 0.5, 0.8333, 0.332], ["H", 0.5, 0.3333, 0.332], ["H", 0.6667, 0.6667, 0.332], ["H", 0.8333, 0.0, 0.332], ["H", 0.6667, 0.1667, 0.332], ["H", 0.8333, 0.5, 0.332], ["H", 0.0, 0.8333, 0.332], ["H", 0.0, 0.3333, 0.332], ["Si", 0.0011, 0.5008, 0.0078], ["Si", 0.1669, 0.834, 0.9991], ["Si", 0.9955, 0.9971, 0.9996], ["Si", 0.1694, 0.3298, 0.0004], ["Si", 0.3324, 0.6592, 0.9998], ["Si", 0.3286, 0.1638, 0.0016], ["Si", 0.4965, 0.4959, 0.0003], ["Si", 0.6627, 0.8283, 0.9992], ["Si", 0.4984, 0.9974, 0.9982], ["Si", 0.6612, 0.3305, 0.9973], ["Si", 0.8355, 0.6691, 0.9992], ["Si", 0.8342, 0.1742, 0.9997], ["C", 0.1679, 0.6679, 0.0134], ["C", 0.333, 0.9986, 0.013], ["C", 0.1629, 0.1633, 0.0146], ["C", 0.3312, 0.4958, 0.0142], ["C", 0.4973, 0.8304, 0.0127], ["C", 0.4982, 0.3299, 0.0133], ["C", 0.6668, 0.6643, 0.0132], ["C", 0.8298, 0.0011, 0.0123], ["C", 0.6645, 0.1667, 0.0123], ["C", 0.8309, 0.4977, 0.0122], ["C", 0.0003, 0.8328, 0.0132], ["C", 0.004, 0.3347, 0.0138], ["Si", 0.1675, 0.6677, 0.0541], ["Si", 0.3333, 0.9998, 0.0531], ["Si", 0.1662, 0.1661, 0.0538], ["Si", 0.3333, 0.499, 0.0536], ["Si", 0.5, 0.8329, 0.0528], ["Si", 0.4997, 0.3321, 0.0531], ["Si", 0.6669, 0.6668, 0.053], ["Si", 0.832, 0.9998, 0.0527], ["Si", 0.6651, 0.1659, 0.0526], ["Si", 0.8319, 0.4993, 0.0537], ["Si", 0.0002, 0.8339, 0.0531], ["Si", 0.0011, 0.3331, 0.0544], ["C", 0.1667, 0.5, 0.0667], ["C", 0.3333, 0.8333, 0.0667], ["C", 0.1667, 1.0, 0.0667], ["C", 0.3333, 0.3333, 0.0667], ["C", 0.5, 0.6667, 0.0667], ["C", 0.5, 0.1667, 0.0667], ["C", 0.6667, 0.5, 0.0667], ["C", 0.8333, 0.8333, 0.0667], ["C", 0.6667, 1.0, 0.0667], ["C", 0.8333, 0.3333, 0.0667], ["C", 0.0, 0.6667, 0.0667], ["C", 0.0, 0.1667, 0.0667], ["Si", 0.1667, 0.5, 0.1069], ["Si", 0.3333, 0.8333, 0.1069], ["Si", 0.1667, 1.0, 0.1069], ["Si", 0.3333, 0.3333, 0.1069], ["Si", 0.5, 0.6667, 0.1069], ["Si", 0.5, 0.1667, 0.1069], ["Si", 0.6667, 0.5, 0.1069], ["Si", 0.8333, 0.8333, 0.1069], ["Si", 0.6667, 1.0, 0.1069], ["Si", 0.8333, 0.3333, 0.1069], ["Si", 0.0, 0.6667, 0.1069], ["Si", 0.0, 0.1667, 0.1069], ["C", 0.1667, 0.6667, 0.1203], ["C", 0.3333, 0.0, 0.1203], ["C", 0.1667, 0.1667, 0.1203], ["C", 0.3333, 0.5, 0.1203], ["C", 0.5, 0.8333, 0.1203], ["C", 0.5, 0.3333, 0.1203], ["C", 0.6667, 0.6667, 0.1203], ["C", 0.8333, 0.0, 0.1203], ["C", 0.6667, 0.1667, 0.1203], ["C", 0.8333, 0.5, 0.1203], ["C", 0.0, 0.8333, 0.1203], ["C", 0.0, 0.3333, 0.1203], ["Si", 0.1667, 0.6667, 0.1604], ["Si", 0.3333, 0.0, 0.1604], ["Si", 0.1667, 0.1667, 0.1604], ["Si", 0.3333, 0.5, 0.1604], ["Si", 0.5, 0.8333, 0.1604], ["Si", 0.5, 0.3333, 0.1604], ["Si", 0.6667, 0.6667, 0.1604], ["Si", 0.8333, 0.0, 0.1604], ["Si", 0.6667, 0.1667, 0.1604], ["Si", 0.8333, 0.5, 0.1604], ["Si", 0.0, 0.8333, 0.1604], ["Si", 0.0, 0.3333, 0.1604], ["C", 1.0, 0.5, 0.1737], ["C", 0.1667, 0.8333, 0.1737], ["C", 0.0, 0.0, 0.1737], ["C", 0.1667, 0.3333, 0.1737], ["C", 0.3333, 0.6667, 0.1737], ["C", 0.3333, 0.1667, 0.1737], ["C", 0.5, 0.5, 0.1737], ["C", 0.6667, 0.8333, 0.1737], ["C", 0.5, 1.0, 0.1737], ["C", 0.6667, 0.3333, 0.1737], ["C", 0.8333, 0.6667, 0.1737], ["C", 0.8333, 0.1667, 0.1737], ["Si", 1.0, 0.5, 0.2139], ["Si", 0.1667, 0.8333, 0.2139], ["Si", 0.0, 0.0, 0.2139], ["Si", 0.1667, 0.3333, 0.2139], ["Si", 0.3333, 0.6667, 0.2139], ["Si", 0.3333, 0.1667, 0.2139], ["Si", 0.5, 0.5, 0.2139], ["Si", 0.6667, 0.8333, 0.2139], ["Si", 0.5, 1.0, 0.2139], ["Si", 0.6667, 0.3333, 0.2139], ["Si", 0.8333, 0.6667, 0.2139], ["Si", 0.8333, 0.1667, 0.2139], ["C", 0.1667, 0.6667, 0.2273], ["C", 0.3333, 0.0, 0.2273], ["C", 0.1667, 0.1667, 0.2273], ["C", 0.3333, 0.5, 0.2273], ["C", 0.5, 0.8333, 0.2273], ["C", 0.5, 0.3333, 0.2273], ["C", 0.6667, 0.6667, 0.2273], ["C", 0.8333, 0.0, 0.2273], ["C", 0.6667, 0.1667, 0.2273], ["C", 0.8333, 0.5, 0.2273], ["C", 0.0, 0.8333, 0.2273], ["C", 0.0, 0.3333, 0.2273], ["H", 0.1667, 0.6667, 0.25], ["H", 0.3333, 0.0, 0.25], ["H", 0.1667, 0.1667, 0.25], ["H", 0.3333, 0.5, 0.25], ["H", 0.5, 0.8333, 0.25], ["H", 0.5, 0.3333, 0.25], ["H", 0.6667, 0.6667, 0.25], ["H", 0.8333, 0.0, 0.25], ["H", 0.6667, 0.1667, 0.25], ["H", 0.8333, 0.5, 0.25], ["H", 0.0, 0.8333, 0.25], ["H", 0.0, 0.3333, 0.25], ["N", 0.7374, 0.2889, 0.7768], ["N", 0.9301, 0.1253, 0.7439], ["La", 0.814, 0.099, 0.789], ["La", 0.5799, 0.9429, 0.7124], ["O", 0.8686, 0.1095, 0.8381], ["La", 0.9537, 0.5489, 0.7851], ["O", 0.303, 0.1575, 0.9665], ["O", 0.442, 0.1641, 0.7763], ["N", 0.9198, 0.6458, 0.7413], ["N", 0.1653, 0.1441, 0.9158], ["O", 0.8538, 0.5951, 0.9082], ["Si", 0.4043, 0.81, 0.7735], ["O", 0.8957, 0.0887, 0.6668], ["N", 0.9773, 0.4917, 0.62], ["La", 0.8057, 0.8272, 0.6573], ["O", 0.1641, 0.3033, 0.9652], ["O", 0.5205, 0.0106, 0.6155], ["N", 0.6834, 0.3489, 0.6192], ["O", 0.2349, 0.3936, 0.6754], ["N", 0.5496, 0.9788, 0.7659], ["La", 0.3426, 0.1807, 0.7271], ["La", 0.6411, 0.6044, 0.9331], ["O", 0.7888, 0.5682, 0.8115], ["La", 0.7631, 0.4378, 0.7144], ["La", 0.0231, 0.2758, 0.7061], ["O", 0.5227, 0.7411, 0.9057], ["N", 0.1315, 0.0536, 0.7618], ["O", 0.5776, 0.1738, 0.7279], ["La", 0.2013, 0.4121, 0.9139], ["N", 0.0909, 0.2857, 0.7924], ["La", 0.7811, 0.0209, 0.9359], ["N", 0.9589, 0.2683, 0.8931], ["O", 0.5043, 0.5256, 0.6143], ["O", 0.857, 0.2146, 0.9661], ["O", 0.8304, 0.6514, 0.6164], ["La", 0.6037, 0.3219, 0.815], ["La", 0.0118, 0.0531, 0.8695], ["O", 0.5339, 0.6411, 0.661], ["O", 0.3344, 0.7863, 0.6864], ["Si", 0.3492, 0.0439, 0.8632], ["La", 0.3461, 0.7944, 0.9318], ["O", 0.1224, 0.5774, 0.9202], ["La", 0.6888, 0.7262, 0.8175], ["La", 0.4297, 0.552, 0.7083], ["O", 0.6444, 0.6329, 0.868], ["N", 0.5294, 0.4071, 0.7035], ["La", 0.3359, 0.7373, 0.8513], ["Si", 0.0995, 0.1984, 0.7611], ["La", 0.031, 0.3681, 0.8438], ["Si", 0.6533, 0.7807, 0.8822], ["Si", 0.8329, 0.5063, 0.6304], ["Si", 0.1539, 0.1506, 0.951], ["La", 0.522, 0.3806, 0.6526], ["La", 0.4639, 0.1876, 0.9263], ["La", 0.148, 0.1672, 0.6479], ["O", 0.4911, 0.4679, 0.8127], ["La", 0.4218, 0.3931, 0.8632], ["N", 0.8173, 0.8763, 0.8987], ["La", 0.1612, 0.724, 0.7244], ["O", 0.3171, 0.6383, 0.9662], ["O", 0.2306, 0.0546, 0.684], ["O", 0.7923, 0.3571, 0.8467], ["O", 0.1726, 0.8284, 0.9645], ["O", 0.1501, 0.3436, 0.6169], ["O", 0.7089, 0.8216, 0.7039], ["N", 0.2364, 0.3383, 0.7394], ["N", 0.3435, 0.1763, 0.6223], ["O", 0.4934, 0.9945, 0.9636], ["O", 0.0276, 0.4932, 0.7017], ["La", 0.745, 0.1437, 0.6374], ["O", 0.8465, 0.672, 0.9648], ["O", 0.4036, 0.7069, 0.7455], ["O", 0.9574, 0.8483, 0.8366], ["N", 0.2902, 0.9189, 0.8899], ["O", 0.2498, 0.1084, 0.8484], ["O", 0.8017, 0.5243, 0.6637], ["O", 0.4833, 0.4857, 0.9667], ["O", 0.6122, 0.853, 0.8554], ["O", 0.6001, 0.092, 0.6723], ["O", 0.7621, 0.8568, 0.7782], ["Si", 0.508, 0.6745, 0.6286], ["O", 0.4007, 0.9866, 0.835], ["La", 0.1977, 0.9659, 0.8013], ["La", 0.695, 0.1253, 0.8687], ["N", 0.3563, 0.6726, 0.6187], ["O", 0.6604, 0.3401, 0.9627], ["O", 0.4977, 0.1985, 0.8716], ["N", 0.2675, 0.4854, 0.8631], ["La", 0.1735, 0.5529, 0.6521], ["La", 0.3203, 0.4817, 0.785], ["La", 0.8895, 0.8684, 0.7408], ["O", 0.6611, 0.82, 0.9647], ["O", 0.6649, 0.1547, 0.9151], ["O", 0.9789, 0.9856, 0.6175], ["N", 0.2315, 0.7846, 0.7735], ["La", 0.0213, 0.8308, 0.9292], ["O", 0.0911, 0.6183, 0.833], ["Si", 0.5786, 0.1506, 0.7626], ["O", 0.1692, 0.8261, 0.6186], ["La", 0.3458, 0.9637, 0.6513], ["La", 0.9044, 0.6329, 0.8588], ["La", 0.8751, 0.4001, 0.9276], ["N", 0.6632, 0.8283, 0.6187], ["N", 0.0016, 0.0045, 0.9633], ["O", 0.473, 0.3981, 0.9099], ["O", 0.4324, 0.7324, 0.8019]]}, "definitions": "The barrier for holes is the channel's valence edge less the insulator's, and that for electrons is the insulator's conduction edge less the channel's. By our own rule, the glass's valence edge passes over one filled level for every 20 anions, which in oxides usually puts it 0.2 to 0.7 eV under the highest, and with nitrogen can put it further. Its conduction edge passes over up to as many empty levels that are spread over fewer than ten atoms.", "run_times": ["r²SCAN and HSE06 on the channel's crystal (8 atoms): 8 s on 16 vCPUs (Intel Xeon).", "melt, quench and vibrations of the glass with PET-MAD, 6 runs (98 atoms): 1,778 to 2,466 s each on 4 vCPUs (AMD EPYC).", "r²SCAN relaxation of the glass in the DFT code, 6 runs (98 atoms): 191 to 949 s each on 16 vCPUs (AMD EPYC, Intel Xeon).", "levels of the glass in the DFT code, once with HSE06 and twice with dielectric-dependent PBE0, 6 runs (98 atoms): 305 to 619 s each on 16 vCPUs (AMD EPYC, Intel Xeon).", "melt and quench of the insulator on the channel with PET-MAD, 10 runs (274 atoms): 828 to 1,574 s each on 16 vCPUs (AMD EPYC).", "r²SCAN relaxation of the stack in the DFT code, 10 runs (370 atoms): 290 to 992 s each on 16 vCPUs (Intel Xeon)."]}